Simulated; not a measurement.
{"material": "monolayer Sb₂Te₃ on Al(110)", "family": "contacts to monolayer semiconductors", "design": {"channel": "Sb2Te3", "contact": "Al", "face": "(110)"}, "system": "monolayer Sb₂Te₃ on Al(110)", "channel": "Sb₂Te₃", "contact": "Al", "contact_structure": "fcc", "contact_face": "(110)", "method": "One unstrained sheet on a slab of the contact, relaxed in r²SCAN+rVV10 by our DFT code, with 0.1 eV of Gaussian smearing, from a structure that the learned potential PET-MAD had chosen and relaxed. The Fermi level and the electrostatic potential are from r²SCAN+rVV10 single points in our DFT code. The work of separation is from r²SCAN+rVV10 single points on the whole and its two parts, in our DFT code. The free sheet's HSE06 band edges, from our DFT code, with corrections for spin–orbit coupling and the k-mesh from r²SCAN+rVV10 in VASP 6.6.1 (our patched build), are placed by the electrostatic potential at the sheet's innermost atoms. The values are the cells' weighted mean. The sheet can shift the work function even of this contact's underside, so that is taken from a single point on each bare slab, with the contact's atoms left in place, in r²SCAN+rVV10 in our DFT code. The change in the vacuum level is counted from that bare underside too, so it includes any change that the sheet makes by moving the contact's top atoms.", "check_against_measurements": {"summary": "Against published spectra of 18 monolayers on clean conductors (such as those of Bruix et al.), hole barriers were 0.20 eV off (root mean square, and 0.64 at worst), and the change from one channel to another 0.13 eV off, while three monolayer transistors' electron barriers (Xing et al. and Liu et al.) were 0.16 to 0.63 eV under the calculated ones. The change from one contact to another is much less sure: in those spectra it was 0.23 eV off, no better than predicting no change (0.20), and in devices, mostly of thicker flakes that were calculated as one sheet, it was 0.34 eV off against 0.42, a gain that rests on one laboratory's series, with only 5 of 14 large calculated changes measured at half their size or more. One more measured contact gave no result, as its relaxation didn't settle. A later comparison, with one spectrum each of MoSSe, WSSe, PtTe₂, phosphorene, arsenene and PbI₂ (such as that of Sakano et al.), was worse: their hole barriers were 0.38 eV off (0.73 for phosphorene), and a change of channel 0.41 eV, against 0.73 for predicting none. Beyond those, only the dichalcogenides of Mo and W, PtSe₂, InSe and GaSe were compared. The other properties, the metallic compounds and most of the other contacts weren't.", "properties": {"electron barrier": {"bar": "missed, with an error of 0.23 eV in a change of contact in spectra, against 0.20 for predicting no change, though it met the bar in devices and, over all the spectra, for a change of channel", "least_change_taken_as_resolved": "0.45 eV"}, "hole barrier": {"bar": "missed, with an error of 0.23 eV in a change of contact in spectra, against 0.20 for predicting no change, though it met the bar in devices and, over all the spectra, for a change of channel", "least_change_taken_as_resolved": "0.45 eV"}}, "failed": {"a barrier's change between two contacts, against spectra": "an error in a change of 0.23 eV, against a bar of 0.40 and 0.20 for predicting no change, though it beat that against devices"}}, "limits": "This is an ideal, clean and static contact to an undoped sheet, unlike a metal that is evaporated straight onto one. The free sheet's edges are moved rigidly, which leaves out the contact's screening of the gap and the mixing of their states. Barriers read from transistors can be far lower. Only pure Fe, Co and Ni have spin, and no charge density wave is looked for, though a contact's free top layer can relax into one. A thin slab's work function and the change in its vacuum level swing with its thickness, and the sheet can settle differently on each slab. Here the two slabs' changes are 0.03 eV apart (0.7% of the work function).", "caution": "Some of these results are doubtful; see the notes after them.", "definitions": "The electron barrier is the sheet's conduction edge less the Fermi level, and the hole barrier the Fermi level less its valence edge. The spacing is between the two facing planes of atoms. The work of separation parts the two without letting either relax.", "free_sheet": {"structure": "quintuple layer", "lattice_A": [4.263, 4.263], "ionisation_energy_eV": 5.16, "electron_affinity_eV": 4.426}, "values": {"electron_barrier_eV": null, "hole_barrier_eV": null, "work_function_of_slab_underside_eV": 4.007, "vacuum_level_change_on_adding_sheet_eV": 0.264, "rigid_work_of_separation_J_per_m2": 0.748, "spacing_between_outer_planes_A": 2.517}, "cells": [{"contact_thickness": "6 planes", "contact_strains": [0.01, -0.0104], "area_A2": 157.41, "weight": 0.5, "values": {"electron_barrier_eV": null, "hole_barrier_eV": null, "work_function_of_slab_underside_eV": 3.978, "vacuum_level_change_on_adding_sheet_eV": 0.278, "rigid_work_of_separation_J_per_m2": 0.787, "spacing_between_outer_planes_A": 2.494}, "largest_force_eV_per_A": 0.024, "structure_from_learned_potential": {"cell_A": [[-8.527, 0.0, 0.0], [-2.132, -18.461, 0.0], [0.0, 0.0, 30.99]], "symbols": ["Sb", "Sb", "Te", "Te", "Te", "Sb", "Sb", "Te", "Te", "Te", "Sb", "Sb", "Te", "Te", "Te", "Sb", "Sb", "Te", "Te", "Te", "Sb", "Sb", "Te", "Te", "Te", "Sb", "Sb", "Te", "Te", "Te", "Sb", "Sb", "Te", "Te", "Te", "Sb", "Sb", "Te", "Te", "Te", "Sb", "Sb", "Te", "Te", "Te", "Sb", "Sb", "Te", "Te", "Te", "Al", "Al", "Al", "Al", "Al", "Al", "Al", "Al", "Al", "Al", "Al", "Al", "Al", "Al", "Al", "Al", "Al", "Al", "Al", "Al", "Al", "Al", "Al", "Al", "Al", "Al", "Al", "Al", "Al", "Al", "Al", "Al", "Al", "Al", "Al", "Al", "Al", "Al", "Al", "Al", "Al", "Al", "Al", "Al", "Al", "Al", "Al", "Al", "Al", "Al", "Al", "Al", "Al", "Al", "Al", "Al", "Al", "Al", "Al", "Al", "Al", "Al", "Al", "Al", "Al", "Al", "Al", "Al", "Al", "Al", "Al", "Al", "Al", "Al", "Al", "Al", "Al", "Al", "Al", "Al", "Al", "Al", "Al", "Al"], "positions_A": [[-15.69, -27.098, 18.157], [-15.674, -24.671, 22.261], [-13.502, -25.866, 20.14], [-15.656, -27.085, 23.976], [-15.722, -24.599, 16.289], [-11.384, -27.114, 18.219], [-11.393, -24.618, 22.184], [-9.255, -25.904, 20.192], [-11.391, -27.101, 23.906], [-11.432, -24.625, 16.534], [-13.56, -23.454, 18.242], [-13.544, -20.919, 22.281], [-11.391, -22.176, 20.192], [-13.514, -23.411, 23.926], [-13.555, -20.942, 16.334], [-15.574, -19.734, 18.39], [-15.683, -17.198, 22.23], [-13.535, -18.432, 20.313], [-15.664, -19.665, 23.922], [-15.65, -17.238, 16.686], [-9.198, -23.439, 18.329], [-9.292, -20.915, 22.194], [-7.137, -22.178, 20.281], [-9.259, -23.395, 23.907], [-9.266, -20.918, 16.672], [-11.426, -19.706, 18.281], [-11.382, -17.182, 22.28], [-9.28, -18.459, 20.178], [-11.399, -19.669, 23.947], [-11.367, -17.239, 16.329], [-13.485, -15.994, 18.363], [-13.533, -13.502, 22.223], [-11.404, -14.701, 20.269], [-13.548, -15.955, 23.918], [-13.513, -13.545, 16.569], [-9.325, -15.941, 18.23], [-9.24, -13.512, 22.27], [-7.15, -14.743, 20.144], [-9.28, -15.97, 23.988], [-9.183, -13.529, 16.246], [-11.386, -12.276, 18.221], [-11.386, -9.829, 22.22], [-9.26, -11.067, 20.26], [-11.414, -12.294, 23.919], [-11.416, -9.862, 16.339], [-7.205, -12.24, 18.176], [-7.117, -9.882, 22.252], [-4.995, -11.062, 20.097], [-7.146, -12.291, 23.99], [-7.07, -9.832, 16.252], [-7.602, -2.654, 13.951], [-3.788, -1.265, 13.928], [0.024, -0.035, 13.922], [-6.671, -5.271, 13.94], [-2.862, -3.991, 13.924], [-5.812, -7.916, 13.991], [-1.971, -6.602, 13.98], [-8.704, -11.805, 13.961], [-4.855, -10.514, 14.068], [-1.125, -9.243, 13.962], [-7.769, -14.499, 13.944], [-3.985, -13.156, 13.953], [-6.859, -17.115, 13.949], [-3.053, -15.749, 13.929], [-1.447, -1.988, 12.656], [-6.154, -0.658, 12.687], [-4.473, -17.771, 12.669], [-0.515, -4.626, 12.673], [-5.22, -3.284, 12.689], [-8.139, -7.263, 12.7], [-4.339, -5.946, 12.637], [-2.54, -11.206, 12.646], [-7.23, -9.879, 12.616], [-3.462, -8.559, 12.668], [-10.119, -13.815, 12.638], [-6.34, -12.492, 12.706], [-9.227, -16.479, 12.676], [-5.416, -15.143, 12.673], [-3.806, -1.319, 11.133], [0.0, 0.0, 11.133], [-6.852, -17.142, 11.133], [-2.893, -3.956, 11.133], [-7.613, -2.637, 11.133], [-1.979, -6.593, 11.133], [-6.7, -5.274, 11.133], [-4.872, -10.549, 11.133], [-1.066, -9.23, 11.133], [-5.786, -7.912, 11.133], [-3.959, -13.186, 11.133], [-8.679, -11.868, 11.133], [-3.045, -15.823, 11.133], [-7.765, -14.505, 11.133], [-6.167, -0.659, 9.801], [-4.492, -17.801, 9.801], [-9.212, -16.483, 9.801], [-5.253, -3.296, 9.801], [-1.446, -1.978, 9.801], [-4.339, -5.934, 9.801], [-0.533, -4.615, 9.801], [-7.232, -9.89, 9.801], [-3.426, -8.571, 9.801], [-8.146, -7.252, 9.801], [-6.319, -12.527, 9.801], [-2.512, -11.208, 9.801], [-5.405, -15.164, 9.801], [-10.125, -13.846, 9.801], [0.0, 0.0, 8.3], [-6.852, -17.142, 8.3], [-3.045, -15.823, 8.3], [-7.613, -2.637, 8.3], [-3.806, -1.319, 8.3], [-6.7, -5.274, 8.3], [-2.893, -3.956, 8.3], [-1.066, -9.23, 8.3], [-5.786, -7.912, 8.3], [-1.979, -6.593, 8.3], [-8.679, -11.868, 8.3], [-4.872, -10.549, 8.3], [-7.765, -14.505, 8.3], [-3.959, -13.186, 8.3], [-4.492, -17.801, 7.0], [-9.212, -16.483, 7.0], [-5.405, -15.164, 7.0], [-1.446, -1.978, 7.0], [-6.167, -0.659, 7.0], [-0.533, -4.615, 7.0], [-5.253, -3.296, 7.0], [-3.426, -8.571, 7.0], [-8.146, -7.252, 7.0], [-4.339, -5.934, 7.0], [-2.512, -11.208, 7.0], [-7.232, -9.89, 7.0], [-1.599, -13.846, 7.0], [-6.319, -12.527, 7.0]]}, "structure_after_dft": {"cell_A": [[-8.527, 0.0, 0.0], [-2.132, -18.461, 0.0], [0.0, 0.0, 30.99]], "symbols": ["Sb", "Sb", "Te", "Te", "Te", "Sb", "Sb", "Te", "Te", "Te", "Sb", "Sb", "Te", "Te", "Te", "Sb", "Sb", "Te", "Te", "Te", "Sb", "Sb", "Te", "Te", "Te", "Sb", "Sb", "Te", "Te", "Te", "Sb", "Sb", "Te", "Te", "Te", "Sb", "Sb", "Te", "Te", "Te", "Sb", "Sb", "Te", "Te", "Te", "Sb", "Sb", "Te", "Te", "Te", "Al", "Al", "Al", "Al", "Al", "Al", "Al", "Al", "Al", "Al", "Al", "Al", "Al", "Al", "Al", "Al", "Al", "Al", "Al", "Al", "Al", "Al", "Al", "Al", "Al", "Al", "Al", "Al", "Al", "Al", "Al", "Al", "Al", "Al", "Al", "Al", "Al", "Al", "Al", "Al", "Al", "Al", "Al", "Al", "Al", "Al", "Al", "Al", "Al", "Al", "Al", "Al", "Al", "Al", "Al", "Al", "Al", "Al", "Al", "Al", "Al", "Al", "Al", "Al", "Al", "Al", "Al", "Al", "Al", "Al", "Al", "Al", "Al", "Al", "Al", "Al", "Al", "Al", "Al", "Al", "Al", "Al", "Al", "Al"], "positions_A": [[-15.705, -27.099, 18.205], [-15.669, -24.674, 22.243], [-13.497, -25.902, 20.186], [-15.612, -27.1, 23.943], [-15.756, -24.609, 16.379], [-11.408, -27.12, 18.194], [-11.385, -24.628, 22.209], [-9.232, -25.902, 20.218], [-11.376, -27.134, 23.932], [-11.463, -24.643, 16.516], [-13.556, -23.47, 18.281], [-13.544, -20.936, 22.311], [-11.433, -22.182, 20.255], [-13.477, -23.41, 23.933], [-13.562, -20.926, 16.414], [-15.598, -19.711, 18.416], [-15.672, -17.208, 22.275], [-13.539, -18.437, 20.285], [-15.697, -19.707, 23.963], [-15.653, -17.227, 16.673], [-9.234, -23.435, 18.366], [-9.292, -20.907, 22.221], [-7.143, -22.183, 20.253], [-9.25, -23.461, 23.915], [-9.284, -20.934, 16.665], [-11.407, -19.702, 18.33], [-11.391, -17.192, 22.281], [-9.305, -18.457, 20.269], [-11.393, -19.69, 23.947], [-11.346, -17.202, 16.391], [-13.478, -15.975, 18.358], [-13.51, -13.522, 22.267], [-11.388, -14.725, 20.265], [-13.562, -15.986, 23.973], [-13.501, -13.539, 16.531], [-9.286, -15.914, 18.29], [-9.233, -13.524, 22.263], [-7.144, -14.755, 20.242], [-9.277, -15.976, 23.972], [-9.142, -13.481, 16.278], [-11.388, -12.266, 18.176], [-11.358, -9.858, 22.249], [-9.23, -11.086, 20.235], [-11.408, -12.318, 23.965], [-11.428, -9.866, 16.325], [-7.172, -12.221, 18.229], [-7.104, -9.889, 22.232], [-4.97, -11.093, 20.186], [-7.125, -12.304, 23.968], [-7.07, -9.821, 16.312], [-7.61, -2.652, 13.938], [-3.778, -1.297, 13.946], [0.018, -0.014, 13.932], [-6.682, -5.276, 13.942], [-2.875, -3.973, 13.934], [-5.811, -7.915, 13.984], [-1.988, -6.607, 13.96], [-8.699, -11.826, 13.965], [-4.859, -10.538, 14.043], [-1.11, -9.246, 13.957], [-7.755, -14.505, 13.956], [-3.965, -13.174, 13.935], [-6.847, -17.134, 13.933], [-3.041, -15.784, 13.943], [-1.44, -1.986, 12.645], [-6.153, -0.66, 12.661], [-4.474, -17.786, 12.655], [-0.527, -4.621, 12.649], [-5.228, -3.291, 12.676], [-8.148, -7.268, 12.669], [-4.338, -5.944, 12.626], [-2.528, -11.214, 12.621], [-7.232, -9.888, 12.61], [-3.46, -8.568, 12.643], [-10.12, -13.832, 12.625], [-6.334, -12.507, 12.673], [-9.216, -16.481, 12.66], [-5.406, -15.156, 12.644], [-3.806, -1.319, 11.119], [0.0, 0.0, 11.119], [-6.852, -17.142, 11.119], [-2.893, -3.956, 11.119], [-7.613, -2.637, 11.119], [-1.979, -6.593, 11.119], [-6.7, -5.274, 11.119], [-4.872, -10.549, 11.119], [-1.066, -9.23, 11.119], [-5.786, -7.912, 11.119], [-3.959, -13.186, 11.119], [-8.679, -11.868, 11.119], [-3.045, -15.823, 11.119], [-7.765, -14.505, 11.119], [-6.167, -0.659, 9.782], [-4.492, -17.801, 9.782], [-9.212, -16.483, 9.782], [-5.253, -3.296, 9.782], [-1.446, -1.978, 9.782], [-4.339, -5.934, 9.782], [-0.533, -4.615, 9.782], [-7.232, -9.89, 9.782], [-3.426, -8.571, 9.782], [-8.146, -7.252, 9.782], [-6.319, -12.527, 9.782], [-2.512, -11.208, 9.782], [-5.405, -15.164, 9.782], [-10.125, -13.846, 9.782], [0.0, 0.0, 8.285], [-6.852, -17.142, 8.285], [-3.045, -15.823, 8.285], [-7.613, -2.637, 8.285], [-3.806, -1.319, 8.285], [-6.7, -5.274, 8.285], [-2.893, -3.956, 8.285], [-1.066, -9.23, 8.285], [-5.786, -7.912, 8.285], [-1.979, -6.593, 8.285], [-8.679, -11.868, 8.285], [-4.872, -10.549, 8.285], [-7.765, -14.505, 8.285], [-3.959, -13.186, 8.285], [-4.492, -17.801, 6.994], [-9.212, -16.483, 6.994], [-5.405, -15.164, 6.994], [-1.446, -1.978, 6.994], [-6.167, -0.659, 6.994], [-0.533, -4.615, 6.994], [-5.253, -3.296, 6.994], [-3.426, -8.571, 6.994], [-8.146, -7.252, 6.994], [-4.339, -5.934, 6.994], [-2.512, -11.208, 6.994], [-7.232, -9.89, 6.994], [-1.599, -13.846, 6.994], [-6.319, -12.527, 6.994]]}}, {"contact_thickness": "7 planes", "contact_strains": [0.01, -0.0104], "area_A2": 157.41, "weight": 0.5, "values": {"electron_barrier_eV": null, "hole_barrier_eV": null, "work_function_of_slab_underside_eV": 4.035, "vacuum_level_change_on_adding_sheet_eV": 0.25, "rigid_work_of_separation_J_per_m2": 0.708, "spacing_between_outer_planes_A": 2.541}, "largest_force_eV_per_A": 0.04, "structure_from_learned_potential": {"cell_A": [[-8.527, 0.0, 0.0], [-2.132, -18.461, 0.0], [0.0, 0.0, 32.413]], "symbols": ["Sb", "Sb", "Te", "Te", "Te", "Sb", "Sb", "Te", "Te", "Te", "Sb", "Sb", "Te", "Te", "Te", "Sb", "Sb", "Te", "Te", "Te", "Sb", "Sb", "Te", "Te", "Te", "Sb", "Sb", "Te", "Te", "Te", "Sb", "Sb", "Te", "Te", "Te", "Sb", "Sb", "Te", "Te", "Te", "Sb", "Sb", "Te", "Te", "Te", "Sb", "Sb", "Te", "Te", "Te", "Al", "Al", "Al", "Al", "Al", "Al", "Al", "Al", "Al", "Al", "Al", "Al", "Al", "Al", "Al", "Al", "Al", "Al", "Al", "Al", "Al", "Al", "Al", "Al", "Al", "Al", "Al", "Al", "Al", "Al", "Al", "Al", "Al", "Al", "Al", "Al", "Al", "Al", "Al", "Al", "Al", "Al", "Al", "Al", "Al", "Al", "Al", "Al", "Al", "Al", "Al", "Al", "Al", "Al", "Al", "Al", "Al", "Al", "Al", "Al", "Al", "Al", "Al", "Al", "Al", "Al", "Al", "Al", "Al", "Al", "Al", "Al", "Al", "Al", "Al", "Al", "Al", "Al", "Al", "Al", "Al", "Al", "Al", "Al", "Al", "Al", "Al", "Al", "Al", "Al", "Al", "Al", "Al", "Al", "Al", "Al", "Al", "Al"], "positions_A": [[-15.202, -28.374, 19.646], [-15.22, -25.881, 23.65], [-13.08, -27.172, 21.629], [-15.214, -28.356, 25.351], [-15.242, -25.89, 17.967], [-10.991, -28.364, 19.617], [-10.969, -25.932, 23.685], [-8.796, -27.127, 21.595], [-10.961, -28.348, 25.401], [-10.999, -25.889, 17.725], [-13.005, -24.704, 19.758], [-13.116, -22.194, 23.64], [-10.951, -23.441, 21.717], [-13.07, -24.647, 25.358], [-13.08, -22.189, 18.107], [-15.256, -20.988, 19.723], [-15.203, -18.458, 23.695], [-13.101, -19.735, 21.598], [-15.221, -20.943, 25.376], [-15.187, -18.522, 17.741], [-8.861, -24.728, 19.678], [-8.836, -22.186, 23.703], [-6.679, -23.446, 21.621], [-8.813, -24.67, 25.366], [-8.844, -22.236, 17.738], [-10.853, -21.0, 19.806], [-10.982, -18.482, 23.677], [-8.826, -19.702, 21.742], [-10.95, -20.941, 25.363], [-10.953, -18.506, 18.119], [-13.161, -17.213, 19.69], [-13.065, -14.787, 23.677], [-10.974, -16.016, 21.571], [-13.103, -17.245, 25.411], [-13.011, -14.805, 17.685], [-8.775, -17.262, 19.768], [-8.831, -14.773, 23.671], [-6.706, -15.973, 21.703], [-8.841, -17.246, 25.351], [-8.821, -14.81, 17.996], [-11.038, -13.506, 19.637], [-10.94, -11.158, 23.662], [-8.825, -12.338, 21.551], [-10.977, -13.56, 25.413], [-10.91, -11.082, 17.703], [-6.68, -13.543, 19.626], [-6.684, -11.085, 23.672], [-4.566, -12.334, 21.699], [-6.702, -13.572, 25.35], [-6.718, -11.133, 17.776], [-7.592, -2.566, 15.358], [-3.786, -1.357, 15.359], [-0.005, 0.036, 15.384], [-6.676, -5.316, 15.354], [-2.886, -3.984, 15.395], [-5.788, -7.92, 15.431], [-1.964, -6.598, 15.377], [-8.641, -11.819, 15.501], [-4.928, -10.553, 15.414], [-1.095, -9.236, 15.44], [-7.777, -14.455, 15.392], [-3.983, -13.108, 15.399], [-6.857, -17.037, 15.37], [-3.047, -15.802, 15.382], [-1.438, -1.97, 14.106], [-6.149, -0.611, 14.087], [-4.505, -17.788, 14.099], [-0.51, -4.596, 14.11], [-5.25, -3.306, 14.074], [-8.156, -7.262, 14.049], [-4.329, -5.946, 14.082], [-2.5, -11.193, 14.026], [-7.264, -9.868, 14.073], [-3.426, -8.582, 14.113], [-10.14, -13.799, 14.126], [-6.333, -12.512, 14.052], [-9.224, -16.447, 14.09], [-5.393, -15.123, 14.046], [-3.806, -1.319, 12.591], [0.0, 0.0, 12.591], [-6.852, -17.142, 12.591], [-2.893, -3.956, 12.591], [-7.613, -2.637, 12.591], [-1.979, -6.593, 12.591], [-6.7, -5.274, 12.591], [-4.872, -10.549, 12.591], [-1.066, -9.23, 12.591], [-5.786, -7.912, 12.591], [-3.959, -13.186, 12.591], [-8.679, -11.868, 12.591], [-3.045, -15.823, 12.591], [-7.765, -14.505, 12.591], [-6.167, -0.659, 11.184], [-4.492, -17.801, 11.184], [-9.212, -16.483, 11.184], [-5.253, -3.296, 11.184], [-1.446, -1.978, 11.184], [-4.339, -5.934, 11.184], [-0.533, -4.615, 11.184], [-7.232, -9.89, 11.184], [-3.426, -8.571, 11.184], [-8.146, -7.252, 11.184], [-6.319, -12.527, 11.184], [-2.512, -11.208, 11.184], [-5.405, -15.164, 11.184], [-10.125, -13.846, 11.184], [0.0, 0.0, 9.787], [-6.852, -17.142, 9.787], [-3.045, -15.823, 9.787], [-7.613, -2.637, 9.787], [-3.806, -1.319, 9.787], [-6.7, -5.274, 9.787], [-2.893, -3.956, 9.787], [-1.066, -9.23, 9.787], [-5.786, -7.912, 9.787], [-1.979, -6.593, 9.787], [-8.679, -11.868, 9.787], [-4.872, -10.549, 9.787], [-7.765, -14.505, 9.787], [-3.959, -13.186, 9.787], [-4.492, -17.801, 8.315], [-9.212, -16.483, 8.315], [-5.405, -15.164, 8.315], [-1.446, -1.978, 8.315], [-6.167, -0.659, 8.315], [-0.533, -4.615, 8.315], [-5.253, -3.296, 8.315], [-3.426, -8.571, 8.315], [-8.146, -7.252, 8.315], [-4.339, -5.934, 8.315], [-2.512, -11.208, 8.315], [-7.232, -9.89, 8.315], [-1.599, -13.846, 8.315], [-6.319, -12.527, 8.315], [-6.852, -17.142, 7.0], [-3.045, -15.823, 7.0], [-7.765, -14.505, 7.0], [-3.806, -1.319, 7.0], [0.0, 0.0, 7.0], [-2.893, -3.956, 7.0], [-7.613, -2.637, 7.0], [-5.786, -7.912, 7.0], [-1.979, -6.593, 7.0], [-6.7, -5.274, 7.0], [-4.872, -10.549, 7.0], [-1.066, -9.23, 7.0], [-3.959, -13.186, 7.0], [-8.679, -11.868, 7.0]]}, "structure_after_dft": {"cell_A": [[-8.527, 0.0, 0.0], [-2.132, -18.461, 0.0], [0.0, 0.0, 32.413]], "symbols": ["Sb", "Sb", "Te", "Te", "Te", "Sb", "Sb", "Te", "Te", "Te", "Sb", "Sb", "Te", "Te", "Te", "Sb", "Sb", "Te", "Te", "Te", "Sb", "Sb", "Te", "Te", "Te", "Sb", "Sb", "Te", "Te", "Te", "Sb", "Sb", "Te", "Te", "Te", "Sb", "Sb", "Te", "Te", "Te", "Sb", "Sb", "Te", "Te", "Te", "Sb", "Sb", "Te", "Te", "Te", "Al", "Al", "Al", "Al", "Al", "Al", "Al", "Al", "Al", "Al", "Al", "Al", "Al", "Al", "Al", "Al", "Al", "Al", "Al", "Al", "Al", "Al", "Al", "Al", "Al", "Al", "Al", "Al", "Al", "Al", "Al", "Al", "Al", "Al", "Al", "Al", "Al", "Al", "Al", "Al", "Al", "Al", "Al", "Al", "Al", "Al", "Al", "Al", "Al", "Al", "Al", "Al", "Al", "Al", "Al", "Al", "Al", "Al", "Al", "Al", "Al", "Al", "Al", "Al", "Al", "Al", "Al", "Al", "Al", "Al", "Al", "Al", "Al", "Al", "Al", "Al", "Al", "Al", "Al", "Al", "Al", "Al", "Al", "Al", "Al", "Al", "Al", "Al", "Al", "Al", "Al", "Al", "Al", "Al", "Al", "Al", "Al", "Al"], "positions_A": [[-15.239, -28.379, 19.696], [-15.217, -25.904, 23.725], [-13.082, -27.144, 21.748], [-15.21, -28.393, 25.42], [-15.29, -25.931, 17.989], [-11.005, -28.374, 19.709], [-10.971, -25.92, 23.76], [-8.809, -27.131, 21.715], [-10.932, -28.362, 25.442], [-11.044, -25.895, 17.854], [-13.039, -24.718, 19.819], [-13.12, -22.202, 23.708], [-10.974, -23.45, 21.749], [-13.079, -24.702, 25.442], [-13.102, -22.234, 18.114], [-15.244, -21.021, 19.785], [-15.203, -18.486, 23.736], [-13.128, -19.761, 21.728], [-15.221, -20.947, 25.44], [-15.17, -18.5, 17.834], [-8.863, -24.761, 19.751], [-8.83, -22.208, 23.793], [-6.717, -23.447, 21.743], [-8.8, -24.646, 25.455], [-8.855, -22.228, 17.852], [-10.881, -21.002, 19.857], [-10.975, -18.514, 23.736], [-8.842, -19.722, 21.729], [-10.976, -20.964, 25.444], [-10.959, -18.517, 18.117], [-13.144, -17.215, 19.769], [-13.065, -14.811, 23.691], [-10.979, -16.046, 21.692], [-13.111, -17.263, 25.423], [-12.98, -14.775, 17.753], [-8.788, -17.261, 19.77], [-8.83, -14.81, 23.743], [-6.696, -16.014, 21.718], [-8.859, -17.267, 25.422], [-8.809, -14.804, 17.984], [-11.033, -13.515, 19.718], [-10.934, -11.154, 23.692], [-8.809, -12.348, 21.661], [-10.965, -13.591, 25.424], [-10.945, -11.087, 17.885], [-6.697, -13.555, 19.631], [-6.688, -11.121, 23.743], [-4.545, -12.349, 21.723], [-6.711, -13.601, 25.418], [-6.745, -11.135, 17.846], [-7.592, -2.612, 15.374], [-3.788, -1.344, 15.364], [0.002, 0.01, 15.366], [-6.687, -5.306, 15.365], [-2.894, -3.978, 15.374], [-5.793, -7.926, 15.398], [-1.965, -6.602, 15.372], [-8.659, -11.848, 15.436], [-4.909, -10.56, 15.386], [-1.078, -9.235, 15.401], [-7.761, -14.489, 15.368], [-3.98, -13.145, 15.396], [-6.85, -17.091, 15.373], [-3.041, -15.822, 15.374], [-1.434, -1.98, 14.08], [-6.15, -0.644, 14.075], [-4.503, -17.801, 14.07], [-0.511, -4.611, 14.089], [-5.252, -3.305, 14.062], [-8.144, -7.262, 14.038], [-4.334, -5.947, 14.062], [-2.511, -11.208, 14.038], [-7.252, -9.882, 14.047], [-3.423, -8.583, 14.081], [-10.142, -13.827, 14.086], [-6.324, -12.528, 14.042], [-9.212, -16.477, 14.061], [-5.399, -15.152, 14.032], [-3.806, -1.319, 12.553], [0.0, 0.0, 12.553], [-6.852, -17.142, 12.553], [-2.893, -3.956, 12.553], [-7.613, -2.637, 12.553], [-1.979, -6.593, 12.553], [-6.7, -5.274, 12.553], [-4.872, -10.549, 12.553], [-1.066, -9.23, 12.553], [-5.786, -7.912, 12.553], [-3.959, -13.186, 12.553], [-8.679, -11.868, 12.553], [-3.045, -15.823, 12.553], [-7.765, -14.505, 12.553], [-6.167, -0.659, 11.132], [-4.492, -17.801, 11.132], [-9.212, -16.483, 11.132], [-5.253, -3.296, 11.132], [-1.446, -1.978, 11.132], [-4.339, -5.934, 11.132], [-0.533, -4.615, 11.132], [-7.232, -9.89, 11.132], [-3.426, -8.571, 11.132], [-8.146, -7.252, 11.132], [-6.319, -12.527, 11.132], [-2.512, -11.208, 11.132], [-5.405, -15.164, 11.132], [-10.125, -13.846, 11.132], [0.0, 0.0, 9.713], [-6.852, -17.142, 9.713], [-3.045, -15.823, 9.713], [-7.613, -2.637, 9.713], [-3.806, -1.319, 9.713], [-6.7, -5.274, 9.713], [-2.893, -3.956, 9.713], [-1.066, -9.23, 9.713], [-5.786, -7.912, 9.713], [-1.979, -6.593, 9.713], [-8.679, -11.868, 9.713], [-4.872, -10.549, 9.713], [-7.765, -14.505, 9.713], [-3.959, -13.186, 9.713], [-4.492, -17.801, 8.242], [-9.212, -16.483, 8.242], [-5.405, -15.164, 8.242], [-1.446, -1.978, 8.242], [-6.167, -0.659, 8.242], [-0.533, -4.615, 8.242], [-5.253, -3.296, 8.242], [-3.426, -8.571, 8.242], [-8.146, -7.252, 8.242], [-4.339, -5.934, 8.242], [-2.512, -11.208, 8.242], [-7.232, -9.89, 8.242], [-1.599, -13.846, 8.242], [-6.319, -12.527, 8.242], [-6.852, -17.142, 6.914], [-3.045, -15.823, 6.914], [-7.765, -14.505, 6.914], [-3.806, -1.319, 6.914], [0.0, 0.0, 6.914], [-2.893, -3.956, 6.914], [-7.613, -2.637, 6.914], [-5.786, -7.912, 6.914], [-1.979, -6.593, 6.914], [-6.7, -5.274, 6.914], [-4.872, -10.549, 6.914], [-1.066, -9.23, 6.914], [-3.959, -13.186, 6.914], [-8.679, -11.868, 6.914]]}}], "notes_on_the_results": {"why_null": "Values of electron_barrier_eV and hole_barrier_eV that aren't known to be sound are left out.", "notes": ["some of the sheet's atoms lie about a bond's length from the contact's, so mixed states may lie in its gap"]}, "run_times": ["starting structure from the learned potential PET-MAD, 2 runs (134 to 148 atoms): 74 to 152 s each on 16 vCPUs (AMD EPYC).", "r²SCAN+rVV10 relaxation in our DFT code, 2 runs (134 to 148 atoms): 312 to 517 s each on 60 vCPUs (AMD EPYC).", "r²SCAN+rVV10 single point in our DFT code, 2 runs (134 to 148 atoms): 196 to 221 s each on 60 vCPUs (Intel Xeon).", "r²SCAN+rVV10 single points on the whole and its two parts in our DFT code, 2 runs (134 to 148 atoms): 234 to 259 s each on 60 vCPUs (AMD EPYC).", "single point in r²SCAN+rVV10, in our DFT code, 2 runs (84 to 98 atoms): 56 to 70 s each on 16 vCPUs (Intel Xeon)."]}